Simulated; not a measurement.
{"formula": "La2TiIr4Si3", "space_group": "P-4m2", "property": "plasma frequency and Fermi velocity", "method": {"name": "r²SCAN", "program": "The DFT code and BoltzTraP2 26.3.1", "known_error": "In our tests on 28 metals, its plasma frequencies missed the measured ones by 13% in the median and were mostly too high, most of all in the magnets Fe and FeSn, at 1.7 and 2.6 times the measured."}, "notes": ["BoltzTraP2 interpolated the bands from 126 irreducible k-points. The sums over the Fermi surface are at 300 K, without spin–orbit coupling. The plasma frequency is Drude's, unscreened. All electrons are taken to have one mean free path λ, which isn't calculated. Correlations that make electrons heavier are left out."], "structure": {"cell": {"a": 4.152, "c": 10.435}, "sites": [["La", "2g", 0, 0.5, 0.2531], ["Ti", "1a", 0, 0, 0], ["Ir", "1c", 0.5, 0.5, 0.5], ["Ir", "1d", 0, 0, 0.5], ["Ir", "2g", 0, 0.5, 0.8611], ["Si", "1b", 0.5, 0.5, 0], ["Si", "2g", 0, 0.5, 0.6218]], "relaxed_in": "r²SCAN", "starting_structure": "a calculated one from the Alexandria database"}, "values": {"plasma_frequency_eV": 2.91, "rms_fermi_velocity_1e5_m_per_s": 3.58, "resistivity_times_mean_free_path_1e-16_ohm_m2": 22.0, "lowest_plasma_frequency_eV": 1.8, "highest_plasma_frequency_eV": 3.34, "resistivity_times_mean_free_path_along_best_axis_1e-16_ohm_m2": 16.8, "resistivity_times_mean_free_path_along_worst_axis_1e-16_ohm_m2": 57.7}, "ground_state": {"method": "r²SCAN", "program": "dft", "energy_above_hull_meV_per_atom": 0, "magnetic_order": "none"}, "notes_on_the_results": {"notes": ["The plasma frequency is 3.34 eV in the ab plane and 1.80 along c, with a root mean square of 2.91. On their own k-mesh, these sums have 0.46 states per eV and atom at the Fermi level.", "The resistivity times λ is 16.8 × 10⁻¹⁶ Ω m² in the ab plane and 57.7 along c, with a harmonic mean of 22.0."]}, "run_times": {"this_property": ["r²SCAN single point with band energies (10 atoms, 256 k-points, bands at 50 k-points): 25 s on 4 vCPUs (AMD EPYC).", "r²SCAN single point with band energies, 2 runs (10 atoms, 256 k-points): 13 s (bands at 126 k-points) and 33 s (bands at 320 k-points) on 16 vCPUs (AMD EPYC).", "BoltzTraP2, band interpolation and Boltzmann transport, 2 runs (10 atoms, 6 bands): 3 s (50 irreducible k-points) and 4 s (126 irreducible k-points) on 4 vCPUs (AMD EPYC).", "Together these used 14 vCPU-minutes."]}}